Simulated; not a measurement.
{"formula": "CaAcMg2", "space_group": "Fm-3m", "property": "optical response and colour of a metal", "method": {"name": "r²SCAN", "program": "dft", "known_error": "In our tests on 21 metals, its reflectance near 633 nm missed the measured one by 4 percentage points in the median, but by 19 to 28 in copper, TiN and AuAl₂, and in an earlier test by 38 in VN."}, "notes": ["The spectrum is that of independent particles, without local fields or spin–orbit coupling. The free electrons' damping isn't calculated, but taken as 0.1 eV. The transitions between bands are smeared by 0.1 eV, and their lifetimes, which would smooth peaks and dips, are left out.", "A reflectance is a flat surface's at normal incidence, and the colour is that of its mirror reflection in daylight. They and ε are means over polarisations. The film is free-standing and has that mean ε, and the sunlight is AM1.5G. The sphere is far smaller than the wavelength, and a value for a range is a mean over photon energy.", "The lowest plasmon is taken as the first energy at which ε₁ rises through zero with an ε₂ under 2, or under 5 if that zero is sharp. The strongest peak of energy loss can lie far higher."], "structure": {"cell": {"a": 8.131}, "sites": [["Ca", "4a", 0, 0, 0], ["Ac", "4b", 0.5, 0.5, 0.5], ["Mg", "8c", 0.25, 0.25, 0.25]], "relaxed_in": "r²SCAN", "starting_structure": "a calculated one from the Materials Project"}, "values": {"unscreened_plasma_energy_of_free_electrons_eV": 3.79, "lowest_plasmon_eV": 6.56, "interband_onset_eV": null, "reflectance_percent": {"450 nm": 59, "550 nm": 55, "633 nm": 58, "650 nm": 57}, "permittivity_at_633_nm": {"ε1": -5.3, "ε2": 17}, "interband_ε2": {"0.5 eV": 47, "0.75 eV": 39, "1 eV": 26, "1.25 eV": 18, "1.5 eV": 15, "2 eV": 16, "3 eV": 9.0, "5 eV": 2.7}, "plasmonic_quality_−ε1/ε2_at_633_nm": 0.3, "colour_CIELAB": {"L*": 80, "a*": 3, "b*": -2, "C*": 4}, "sunlight_absorbed_by_an_opaque_piece_percent": 40, "daylight_through_a_10_nm_film_percent": 29, "absorption_of_a_small_sphere_in_water_um2_per_um3": {"400 to 700 nm": 21, "700 to 1350 nm": 7.4}, "mean_interband_ε2_from_800_to_2500_nm": 27}, "ground_state": {"method": "r²SCAN", "program": "dft", "energy_above_hull_meV_per_atom": 4, "magnetic_order": "none"}, "notes_on_the_results": {"notes": ["The mean ε₁ first rises through zero at 1.55 eV, but with an ε₂ of 16 that is too damped to count as a plasmon. The lowest zero that is sharp, or has little loss, is the plasmon at 6.56 eV.", "Up to 8 eV, the mean ε₂ of the transitions between bands has local peaks of 19 at 1.8 eV and 2.4 at 6.8 eV. It is already over 1 at 0.3 eV, the lowest energy that is looked at, so no onset is given. A clear window, in which it stays under 1 just above the plasmon, is looked for only where the plasmon lies under 5 eV.", "Between 0.5 and 5 eV, a small sphere of it in water absorbs with its most prominent peak at 1.48 eV, where its cross-section for each volume is 11 μm² per μm³ and ε is −2.3 + 15i. By 5 eV that cross-section has risen further, to 177. The sphere's plasmon needs ε₁ near −3.5 and a small ε₂."]}, "run_times": {"this_property": ["r²SCAN single point with independent-particle optics (4 atoms, 432 k-points, 54 empty bands, k·p interpolation between the k-points): 91 s on 4 vCPUs (Intel Xeon)."]}}